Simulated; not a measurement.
{"formula": "RbMnCl3·2H2O", "space_group": "P-1", "property": "band gap and magnetic moments under pressure", "method": {"name": "r²SCAN+U (U = 1.7 eV on Mn), from cells of slightly less and more volume with the shape and atoms relaxed, at 0 K", "program": "dft", "known_error": "In our tests of r²SCAN on nine mostly stiff crystals without moments, the gap's dE/d ln V was on average 1.0 eV from the measured one and its dE/dP 7 meV per GPa, though a soft crystal's error per GPa can be many times that, and those tests say nothing of a magnet's slopes."}, "notes": ["The remaining notes are on the crystal's structure and ground state.", "In our tests on five chlorides and bromides, the gap in r²SCAN with a U was up to 1.5 eV too narrow.", "r²SCAN+U can choose the wrong magnetic order, or give one to a crystal that really has none."], "caution": "Some of these results are doubtful; see the notes after them.", "values": {"gap_slope_with_pressure_meV_per_GPa": null, "gap_slope_with_log_volume_eV": null, "least_direct_gap_slope_with_log_volume_eV": null, "log_moment_slope_with_log_volume": null, "hydrostatic_bulk_modulus_GPa": null}, "structure": {"cell": {"a": 6.579, "b": 7.024, "c": 8.997, "alpha": 91.91, "beta": 108.27, "gamma": 113.06}, "sites": [["Rb", "2i", 0.24, 0.0642, 0.3291], ["Mn", "2i", 0.4989, 0.3309, 0.8308], ["O", "2i", 0.2487, 0.7523, 0.999], ["O", "2i", 0.2439, 0.4251, 0.6701], ["H", "2i", 0.0866, 0.7164, 0.9907], ["H", "2i", 0.1239, 0.4544, 0.694], ["H", "2i", 0.2491, 0.4735, 0.5704], ["H", "2i", 0.2687, 0.8158, 0.9065], ["Cl", "2i", 0.2601, 0.5801, 0.3465], ["Cl", "2i", 0.2545, 0.2816, 0.0085], ["Cl", "2i", 0.2728, 0.9533, 0.693]], "relaxed_in": "r²SCAN+U (U = 1.7 eV on Mn)", "starting_structure": "a measured one from the Crystallography Open Database"}, "ground_state": {"method": "r²SCAN+U", "program": "dft", "energy_above_hull_meV_per_atom": 0, "band_gap_eV": 4.59, "magnetic_order": "antiferromagnetic"}, "notes_on_the_results": {"notes": ["The atoms move on by up to 0.25 Å once they are relaxed more tightly, even with no strain, so the numbers that follow may be far off, and don't count as results. With 2% less and more volume (steps of 0.02 in ln V), and the shape and atoms relaxed, in the same magnetic order, the pressure changes by +0.37 and −0.31 GPa, which is a bulk modulus of 16.9 GPa. Each 1% of volume changes a by 0.13%, b by 0.35% and c by 0.16%, and the angles too. The r²SCAN+U gap changes by +39 meV when squeezed and by −41 meV when stretched, so dE/d ln V is −1.99 eV and dE/dP is 117.9 meV per GPa. The least direct gap changes by +36 meV when squeezed and by −39 meV when stretched, so its dE/d ln V is −1.89 eV and its dE/dP is 111.5 meV per GPa. The integral of the spin density's size, which is 0.45 μB per atom, changes by −0.01% when squeezed and by +0.01% when stretched, so d ln m/d ln V is 0.01.", "Its elastic constants didn't settle whether the structure is mechanically stable, and these results are for it with its symmetry kept."]}, "run_times": {"this_property": ["r²SCAN+U relaxation in a fixed cell, 11 runs (44 atoms, 72 k-points, spin-polarised): from 97 s (4 steps) to 4.6 min (9 steps) on 16 vCPUs (AMD EPYC), summing to 28 min.", "r²SCAN+U single point with band energies, 3 runs (44 atoms, 72 k-points, spin-polarised): from 69 s to 82 s (both of those: bands at 64 k-points) on 16 vCPUs (AMD EPYC), summing to 3.8 min.", "Together these used 8.5 vCPU-hours."]}}